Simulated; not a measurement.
{"conductor": "Co (fcc)", "space_group": "Fm-3m (225)", "shape": "a free-standing (111) film", "atoms_in_the_bare_cut's_repeat": "Co7", "nominal_thickness_nm_at_PBEsol's_lattice": 1.4, "series": ["The (111) films of Co (fcc)"], "about": "The ballistic conductance counts the channels that are open along the current, with the atoms at rest. It's the most that this perfect periodic structure could pass, with ideal contacts, and isn't a resistivity: a real line conducts far less once it's longer than a mean free path, and roughness can scatter its surface's states most.", "method": "Plane-wave PAW DFT in VASP, in PBEsol, r²SCAN and RPBE, at 450 eV, with the datasets Co, about 15 Å of vacuum and no dipole correction. The structure is PBEsol's, and in r²SCAN and RPBE it's scaled evenly to that method's own bulk volume, without being relaxed again. The self-consistent run, which gives the work function, has a Gaussian smearing of 0.06 eV, and k-points that span 60 Å or more. In its fixed potential we took the bands and their slopes at 980 k-points in PBEsol, on a mesh that is 2 times as fine near the Fermi level. Our own script then continued each level linearly across its cell of that mesh, found the chemical potential at 300 K, and averaged the number of open channels over the electrons' energies. The bulk's values are calculated likewise, along the same direction. The nominal thickness is that of a layer that holds the conductor's atoms at the bulk's mean volume for an atom. The excess energy is at 0 K, over as much of the bulk crystal as its atoms make. 1 fΩ m² is 10⁻¹⁵ Ω m², and one quantum is 77.5 µS.", "structure_found_by": "It's a flat cut through the crystal. It keeps PBEsol's bulk lattice along its plane, in the shortest repeat. PBEsol relaxed all its atoms, both as cut and from a shaken start with no symmetry. The shaken one ended no lower, to within 4 meV, so PBEsol then relaxed the other. Longer repeats and other packings weren't searched, so it needn't be the lowest form, and a real film might reconstruct or break up. PBEsol's relaxation has 0.1 eV of smearing, and k-points that span 40 Å or more. With those it also tried a start with parallel moments and one with mixed signs. As in the bulk, it was relaxed with moments, and the lowest state was kept. The other methods start from its moments. Each method's final run also started from larger moments, whose state is taken, with no further relaxation, if it's over 3 meV lower. Another magnetic order may be lower still.", "tests": "Our sums gave free electrons' exact conductance within 1% in one, two and three dimensions, but they can miscount at a node or a small gap, usually upwards, unless the mesh there is very fine. Several metals' bulk conductances are within about 1% of those that a second code, our DFT code, gave by another method, and CoSi's and CuAl2's within 3%. A finer mesh moved most tested bulks' by at most about 1%. In seven films, of Cu, Ru, Mo, NiAl, MoP, CoSi and NbAs, a cutoff of 600 eV, 5 Å more vacuum, denser k-points or a finer mesh for the bands moved r²SCAN's conductance by at most 1.1%, its excess energy by 0.4% and its work function by 0.03 eV (0.7%). ", "lab_check": "The conductance hasn't been checked against measurements. The work functions missed our check, on 24 clean faces of ten elements, in films of 1.5 nm or more, against Derry, Kern and Worth's recommended values (as arXiv:1902.07811 quotes them). On average r²SCAN's were 0.28 eV (5.9%) off, PBEsol's 0.20 eV (4.2%) and RPBE's 0.41 eV (8.7%), mostly too low, where our mark was 5%. Their changes between faces were 38 to 43% off, against a mark of 35%, though about 89% had the right sign.", "results": {"PBEsol": {"ballistic_conductance_along": {"[10-1]": {"in_quanta_of_2e2_over_h_per_nm_of_width": 24.6, "per_area_of_the_cross_section_per_fOhm_m2": 1.36, "the_bulk's_per_fOhm_m2": 1.66, "over_the_bulk's": 0.818, "quanta_with_the_chemical_potential_shifted_by_eV": {"-0.2": 21.5, "-0.1": 22.5, "+0.1": 24.0, "+0.2": 25.4}, "percent_in_the_up_spin": 39, "conductivity_over_the_bulk's_if_all_states_had_one_lifetime": 0.784}, "[1-21]": {"in_quanta_of_2e2_over_h_per_nm_of_width": 23.9, "per_area_of_the_cross_section_per_fOhm_m2": 1.32, "the_bulk's_per_fOhm_m2": 1.68, "over_the_bulk's": 0.79, "quanta_with_the_chemical_potential_shifted_by_eV": {"-0.2": 20.6, "-0.1": 21.7, "+0.1": 23.4, "+0.2": 24.7}, "percent_in_the_up_spin": 37, "conductivity_over_the_bulk's_if_all_states_had_one_lifetime": 0.784}}, "density_of_states_at_the_chemical_potential_per_eV_and_atom_of_the_conductor": 1.42, "the_bulk's_density_of_states": 1.17, "work_function_eV": 5.19, "excess_energy_eV_per_atom": 0.23, "excess_energy_per_nominal_surface_J_m2": 2.48, "moments_in_the_atoms'_spheres_muB": {"least": 1.6, "most": 1.7, "sum": 11.47}}, "r²SCAN": {"lengths_scaled_by": 1.0144, "ballistic_conductance_along": {"[10-1]": {"in_quanta_of_2e2_over_h_per_nm_of_width": 21.2, "per_area_of_the_cross_section_per_fOhm_m2": 1.16, "the_bulk's_per_fOhm_m2": 1.3, "over_the_bulk's": 0.892, "quanta_with_the_chemical_potential_shifted_by_eV": {"-0.2": 21.3, "-0.1": 21.2, "+0.1": 21.4, "+0.2": 21.4}, "percent_in_the_up_spin": 50, "conductivity_over_the_bulk's_if_all_states_had_one_lifetime": 0.87}, "[1-21]": {"in_quanta_of_2e2_over_h_per_nm_of_width": 20.2, "per_area_of_the_cross_section_per_fOhm_m2": 1.1, "the_bulk's_per_fOhm_m2": 1.27, "over_the_bulk's": 0.868, "quanta_with_the_chemical_potential_shifted_by_eV": {"-0.2": 20.3, "-0.1": 20.1, "+0.1": 20.3, "+0.2": 20.3}, "percent_in_the_up_spin": 49, "conductivity_over_the_bulk's_if_all_states_had_one_lifetime": 0.87}}, "density_of_states_at_the_chemical_potential_per_eV_and_atom_of_the_conductor": 0.668, "the_bulk's_density_of_states": 0.623, "work_function_eV": 5.1, "excess_energy_eV_per_atom": 0.227, "excess_energy_per_nominal_surface_J_m2": 2.38, "moments_in_the_atoms'_spheres_muB": {"least": 1.87, "most": 1.92, "sum": 13.27}}, "RPBE": {"lengths_scaled_by": 1.0254, "ballistic_conductance_along": {"[10-1]": {"in_quanta_of_2e2_over_h_per_nm_of_width": 23.6, "per_area_of_the_cross_section_per_fOhm_m2": 1.28, "the_bulk's_per_fOhm_m2": 1.59, "over_the_bulk's": 0.801, "quanta_with_the_chemical_potential_shifted_by_eV": {"-0.2": 22.4, "-0.1": 21.3, "+0.1": 23.2, "+0.2": 24.8}, "percent_in_the_up_spin": 41, "conductivity_over_the_bulk's_if_all_states_had_one_lifetime": 0.803}, "[1-21]": {"in_quanta_of_2e2_over_h_per_nm_of_width": 22.8, "per_area_of_the_cross_section_per_fOhm_m2": 1.23, "the_bulk's_per_fOhm_m2": 1.6, "over_the_bulk's": 0.773, "quanta_with_the_chemical_potential_shifted_by_eV": {"-0.2": 21.3, "-0.1": 20.3, "+0.1": 22.5, "+0.2": 23.9}, "percent_in_the_up_spin": 39, "conductivity_over_the_bulk's_if_all_states_had_one_lifetime": 0.803}}, "density_of_states_at_the_chemical_potential_per_eV_and_atom_of_the_conductor": 1.4, "the_bulk's_density_of_states": 1.24, "work_function_eV": 4.82, "excess_energy_eV_per_atom": 0.181, "excess_energy_per_nominal_surface_J_m2": 1.86, "moments_in_the_atoms'_spheres_muB": {"least": 1.7, "most": 1.77, "sum": 12.1}}}, "agreement_on_the_conductance_per_area": {"[10-1]": {"range_across_methods_as_percent_of_their_mean": 16, "it_is": "below the bulk's in every method"}, "[1-21]": {"range_across_methods_as_percent_of_their_mean": 18, "it_is": "below the bulk's in every method"}}, "inside_the_film": {"about": "In PBEsol. The shares of the conductance along [10-1] weigh each state by its projections on the atoms' spheres, which favour d orbitals.", "layers": 7, "spacings_of_the_top_layers_in_the_bulk_and_here_A": [[1.999, 1.941], [1.999, 2.032], [1.999, 1.995]], "percent_of_the_conductance_by_layer_from_the_top": [["Co", 14.3], ["Co", 11.8], ["Co", 17.0], ["Co", 13.7], ["Co", 17.0], ["Co", 11.8], ["Co", 14.3]]}, "structure_in_PBEsol": {"repeat_A": [[2.4482, 0.0, 0.0], [1.2241, 2.1202, 0.0]], "currents'_directions": {"[10-1]": [1.0, 0.0, 0.0], "[1-21]": [0.0, -1.0, 0.0]}, "atoms_A": [["Co", 0.0, 0.0, 7.533], ["Co", 2.448, 1.413, 9.474], ["Co", 1.224, 0.707, 11.505], ["Co", 0.0, 0.0, 13.5], ["Co", 2.448, 1.413, 15.495], ["Co", 1.224, 0.707, 17.526], ["Co", 0.0, 0.0, 19.467]], "their_moments_muB": [1.71, 1.64, 1.61, 1.62, 1.61, 1.64, 1.71]}, "run_times": ["PBEsol relaxation of a bulk crystal, in VASP, 2 runs (1 atoms): 10 to 25 s each on 16 vCPUs (AMD EPYC).", "PBEsol bands of a bulk crystal, in VASP (1 atoms): 62 s on 16 vCPUs (AMD EPYC).", "r²SCAN relaxation of a bulk crystal, in VASP, 2 runs (1 atoms): 33 to 88 s each on 16 vCPUs (AMD EPYC, Intel Xeon).", "r²SCAN bands of a bulk crystal, in VASP (1 atoms): 615 s on 16 vCPUs (Intel Xeon).", "RPBE relaxation of a bulk crystal, in VASP, 2 runs (1 atoms): 8 to 26 s each on 16 vCPUs (AMD EPYC, Intel Xeon).", "RPBE bands of a bulk crystal, in VASP (1 atoms): 93 s on 16 vCPUs (AMD EPYC).", "PBEsol relaxation of a film, in VASP, 3 runs (7 atoms): 108 to 526 s each on 16 vCPUs (AMD EPYC).", "PBEsol single point of a film, in VASP, 3 runs (7 atoms): 101 to 2,256 s each on 16 vCPUs (AMD EPYC).", "PBEsol bands of a film, in VASP (7 atoms): 1,461 s on 16 vCPUs (AMD EPYC).", "PBEsol single point of a bulk crystal, in VASP (1 atoms): 74 s on 16 vCPUs (AMD EPYC).", "r²SCAN bands of a film, in VASP (7 atoms): 5,510 s on 16 vCPUs (AMD EPYC).", "r²SCAN single point of a film, in VASP (7 atoms): 1,078 s on 16 vCPUs (AMD EPYC).", "r²SCAN single point of a bulk crystal, in VASP (1 atoms): 215 s on 16 vCPUs (AMD EPYC).", "RPBE bands of a film, in VASP (7 atoms): 1,157 s on 16 vCPUs (Intel Xeon).", "RPBE single point of a film, in VASP (7 atoms): 248 s on 16 vCPUs (AMD EPYC).", "RPBE single point of a bulk crystal, in VASP (1 atoms): 97 s on 16 vCPUs (AMD EPYC)."]}